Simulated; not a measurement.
{"formula": "Tl3CrBr6", "space_group": "P2_1/c", "property": "refractive index and optical absorption", "method": {"name": "r²SCAN+U+rVV10 by independent particles, moved to HSE06's gap, without excitons, local fields, phonons or spin–orbit coupling", "program": "dft", "known_error": "We have no test on magnets, and in our tests on 54 other crystals with direct gaps over 1.2 eV, it missed the refractive index measured below the gap by 3% on average."}, "notes": ["In a magnet one shift for all transitions is crude, and those within an ion's own shell, which colour many such crystals, are missing. If p, d or f levels of Tl form a band edge, spin–orbit coupling mixes them, which can brighten a weak or forbidden transition, though not one that parity forbids, and can shrink the spread between polarisations.", "Spin–orbit coupling, which is left out, narrows the band gap by an estimated 0.08 eV, and may move the onsets by as much.", "The onsets share the error of HSE06's gap. In our tests on 44 magnetic insulators of 3d metals, HSE06 missed the measured gap, mostly an edge of absorption, by 0.7 eV on average, and was usually too wide.", "Coordinates of k are in the reciprocal axes of the conventional cell.", "The remaining notes are on the crystal's structure and ground state.", "In our tests on five chlorides and bromides, the gap in r²SCAN with a U was up to 1.5 eV too narrow.", "r²SCAN+U+rVV10 can choose the wrong magnetic order, or give one to a crystal that really has none."], "caution": "The crystal's structure or ground state is in some doubt; see the notes after the results.", "structure": {"cell": {"a": 7.075, "b": 8.322, "c": 12.34, "beta": 120.2}, "sites": [["Tl", "2a", 0, 0, 0], ["Tl", "4e", 0.1981, 0.0908, 0.7515], ["Cr", "2d", 0.5, 0, 0.5], ["Br", "4e", 0.1615, 0.1495, 0.4633], ["Br", "4e", 0.295, 0.7353, 0.4364], ["Br", "4e", 0.4025, 0.0503, 0.2763]], "relaxed_in": "r²SCAN+U+rVV10 (U = 1 eV on Cr)", "starting_structure": "a calculated one from the Alexandria database"}, "values": {"refractive_index_at_long_wavelengths": 2.24, "electronic_permittivity": 5.0, "refractive_index_at_589_nm": 2.47, "refractive_index_at_589_nm_by_polarisation": {"at 28° from a": 2.39, "at 58° from c": 2.44, "along b": 2.58}, "birefringence_at_long_wavelengths": 0.083, "birefringence_at_589_nm": 0.19, "abbe_number": null, "onset_of_direct_absorption_at_1_per_μm_eV": 2.29, "onset_above_band_gap_eV": 0.11, "onset_of_direct_absorption_at_10_per_μm_eV": 2.55, "direct_absorption_at_589_nm_per_μm": 0, "efficiency_of_an_ideal_solar_cell_0.5_μm_thick_by_direct_absorption_percent": 16.0}, "ground_state": {"method": "r²SCAN+U+rVV10", "program": "dft", "energy_above_hull_meV_per_atom": 27, "magnetic_order": "ferromagnetic", "kind_of_order_is_decided_in_this_method": false}, "notes_on_the_results": {"notes": ["Every transition is moved up by 0.62 eV, which makes the least direct gap 2.24 eV, as in HSE06. The band gap in HSE06 is 2.18 eV, and without phonons nothing is absorbed between the two.", "The transition across r²SCAN+U+rVV10's least direct gap, at the zone-boundary point k = (0.5, 0, 0), is forbidden or nearly so: its Kane energy 2|p|²/m is under 0.01 eV. The first transition at that point whose mean Kane energy is 1 eV or more lies 1.41 eV higher.", "Some polarisation reaches 1 per μm at 2.26 eV, and at 2.36 eV all of them do, a spread of 0.09 eV. The first polarisation lies nearly perpendicular to the bc plane and the last at 9° from c, 89° apart.", "Up to 9 eV, the mean ε₂, smoothed by 0.1 eV, has peaks of 2.1 at 2.6 eV, 6.1 at 5.2 eV and 7.0 at 6.7 eV.", "The mean index rises by 0.2210 from 656 to 486 nm, for an Abbe number of 6.7, which doesn't count, since the crystal absorbs at or near those wavelengths.", "Sunlight (AM1.5G) offers 11.0 mA/cm² above the band gap of 2.18 eV, of which a film 500 nm thick on a mirror, with no reflection at its front, absorbs 9.3 by direct transitions. With only the radiative loss of a perfect absorber with that gap, a film's efficiency would be 16.0%.", "The remaining notes are on the crystal's structure and ground state.", "Another structure of this formula, one built by analogy with a form of Rb₃CrBr₆, in space group R-3c, lies 7 meV per atom below the crystal.", "The magnetic order is undecided, since the lowest states are too close to rank with confidence. The spins lie 7.1 Å or more apart and hardly couple, so they would be paramagnetic at all but the lowest temperatures.", "The gap depends on the order: in r²SCAN+U+rVV10 and on the same k-points, another state, with opposed spins and no net moment, has a gap that is 0.16 eV wider."]}, "run_times": {"this_property": ["HSE06 single point with band energies (20 atoms, 12 k-points, bands at 8 k-points, spin-polarised): 95 s on 16 vCPUs (Intel Xeon).", "r²SCAN+U+rVV10 single point with independent-particle optics (20 atoms, 72 k-points, 217 bands, k·p interpolation between the k-points, spin-polarised): 2.8 min on 16 vCPUs (Intel Xeon).", "r²SCAN+U+rVV10 single point with independent-particle optics (20 atoms, 72 k-points, 1 k-point for the optics, 49 empty bands, spin-polarised): 69 s on 16 vCPUs (Intel Xeon).", "Together these used 88 vCPU-minutes."]}}